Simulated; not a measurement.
{"material": "amorphous In₈₀Zn₂₀ oxide", "nominal_atomic_percent": {"In": 33.33, "O": 58.33, "Zn": 8.33}, "how_its_cells_were_made": "The learned potential PET-MAD-S 1.6 cooled 6 melts of about 102 atoms (starting temperature 3200 to 3900 K) at 71 to 210 K/ps, with its pressure corrected to DFT's, to 45% of their starting temperature, and then to 300 K in a few ps. VASP, in r²SCAN+rVV10 without spin, then relaxed each glass's atoms and volume at 0 K. Springs kept the hot anions from pairing. So fast a quench leaves more disorder than a real glass has, and the composition may really crystallise or unmix.", "cell": "Number 5 of 6. One cell's values scatter about the glass's.", "atoms_in_the_cell": {"In": 34, "O": 59, "Zn": 8}, "structure": {"method": "A learned potential's quench, last relaxed in r²SCAN+rVV10 by our DFT code.", "cubic_cell_side_angstrom": 11.031, "positions_angstrom": {"In": [[7.06, 8.2, 8.56], [1.55, 10.04, 9.52], [2.82, 0.36, 1.02], [9.56, 0.12, 1.79], [3.33, 2.46, 3.52], [3.77, 5.44, 5.83], [4.6, 10.49, 5.5], [6.49, 7.85, 5.37], [1.34, 7.57, 1.17], [9.28, 6.26, 1.98], [9.97, 8.49, 4.11], [0.39, 2.88, 2.05], [1.75, 0.76, 6.88], [8.64, 3.27, 4.29], [4.5, 2.52, 6.99], [3.95, 5.77, 9.06], [9.56, 2.75, 7.39], [10.45, 9.32, 7.2], [10.15, 0.59, 4.98], [4.0, 8.03, 3.19], [8.32, 3.05, 1.26], [6.52, 5.94, 0.05], [9.53, 5.15, 9.73], [7.1, 8.86, 2.45], [1.64, 3.05, 9.6], [5.98, 4.73, 3.44], [9.61, 8.41, 10.58], [6.89, 2.75, 9.45], [1.81, 10.43, 3.83], [7.48, 0.18, 6.81], [4.55, 8.51, 10.81], [9.17, 6.07, 6.22], [3.3, 5.04, 1.02], [1.17, 6.36, 7.61]], "O": [[10.55, 3.11, 9.21], [1.66, 5.45, 5.71], [4.92, 4.6, 7.5], [8.98, 9.0, 8.61], [8.09, 6.92, 10.07], [2.65, 6.49, 2.54], [8.53, 1.77, 5.83], [7.04, 2.85, 2.92], [5.63, 9.26, 4.01], [8.92, 8.34, 1.58], [9.86, 1.76, 3.32], [1.54, 1.02, 10.47], [7.89, 4.25, 10.69], [6.16, 9.82, 9.78], [5.73, 1.06, 6.07], [8.19, 1.14, 8.58], [10.54, 7.59, 5.88], [2.56, 2.42, 7.79], [1.66, 1.19, 2.56], [0.72, 10.33, 5.68], [7.32, 6.77, 6.96], [5.45, 7.93, 1.53], [0.55, 9.02, 11.01], [7.04, 1.63, 0.24], [10.05, 1.95, 0.71], [7.34, 4.79, 5.05], [1.21, 8.47, 8.06], [0.02, 7.02, 2.97], [0.22, 2.02, 6.18], [7.19, 5.73, 1.99], [9.95, 4.25, 5.68], [9.66, 4.25, 2.47], [1.5, 3.77, 3.61], [3.4, 10.45, 7.52], [6.22, 9.39, 6.84], [8.09, 7.63, 4.04], [5.02, 6.51, 4.49], [4.24, 3.53, 5.13], [7.96, 3.99, 8.06], [1.77, 3.7, 0.6], [3.0, 0.84, 4.99], [3.36, 6.92, 7.3], [3.1, 8.98, 4.93], [7.59, 10.86, 2.39], [3.02, 6.98, 10.92], [9.35, 10.57, 10.84], [10.73, 10.18, 3.23], [5.47, 7.16, 9.5], [4.88, 4.7, 10.65], [8.97, 10.05, 5.77], [10.24, 5.95, 8.02], [2.03, 5.01, 8.95], [2.6, 9.38, 2.12], [3.49, 10.2, 10.39], [4.36, 1.03, 2.24], [5.2, 1.79, 8.83], [0.18, 0.06, 8.31], [10.52, 6.36, 0.21], [4.33, 4.03, 2.47]], "Zn": [[4.74, 10.96, 8.93], [6.7, 4.83, 6.89], [1.28, 5.77, 3.77], [0.81, 3.68, 5.44], [6.22, 1.18, 2.07], [2.77, 8.7, 6.84], [7.59, 0.01, 10.24], [10.37, 1.07, 9.93]]}}, "density": {"method": "The volume that VASP's r²SCAN+rVV10 gave after the learned potential's quench.", "known_error": "It was 4% from the measured density (root mean square) in 45 oxide glasses and dense films.", "g_per_cm3": 6.64}, "thermal_conductivity": {"method": "Calculated by the harmonic theory of Allen and Feldman, in r²SCAN+rVV10 without spin, by our plane-wave PAW DFT code. That relaxed the cell's atoms again at its volume, to 0.003 eV/Å, and found its force constants by perturbation theory, at 500 eV and Γ. They were interpolated to 4×4×4 wavevectors, with the long-ranged forces of the Born charges. A mode's diffusivity sums its couplings to the others by the heat flux, and we gave that sum's delta function a Gaussian's standard deviation of 0.98 meV, which is four spacings of the lower half of the modes. The modes have Bose–Einstein statistics, and the structure is frozen at every temperature. Anharmonicity, the long free paths of sound waves, any electrons' heat and a film's interfaces are left out.", "known_error": "It usually reads low, and it failed its check on films. For about 55 bulk oxide glasses at room temperature, it gave a median 0.8 of the measured value, and 0.65 to 1.1 for eight in ten. About a quarter of those were measured as diffusivities, which we multiplied by our own heat capacities. For 19 oxide and nitride films the median was 0.8 too, but that range was 0.5 to 1.6, and it predicted the changes between one laboratory's films no better than assuming none. In–Zn and In–Ga–Zn oxides read 0.45 to 0.75, and no oxide of Hf or Zr could be checked. Other temperatures are nearly unchecked, and the cold values can be much lower still, as Si₃N₄'s was at 100 K.", "cautions": ["Some of these results are doubtful; see the notes after them."], "at_300_k_w_per_m_k": 0.807, "along_x_y_and_z_at_300_k_w_per_m_k": [0.81, 0.76, 0.853], "by_temperature_w_per_m_k": {"100 K": 0.467, "150 K": 0.605, "200 K": 0.7, "250 K": 0.764, "300 K": 0.807, "400 K": 0.859, "500 K": 0.886, "600 K": 0.902}, "notes_on_the_results": {"cautions": ["In this cell, the Bragg reflections are near or over our limit for a glass, so there may be some crystalline order."]}}, "dielectric_response": {"method": "Perturbation theory in r²SCAN+rVV10 by our DFT code, on a shifted 2×2×2 mesh, with the ions' part from the harmonic modes at Γ. One soft mode can dominate that part in a cell.", "known_error": "These weren't themselves checked against measurements. In 356 oxide cells both constants were a median 2% above those of a method in VASP, whose static constant erred by about 25% against measured oxides. That one was 1.6 to 1.8 times too high for five of nine films with much La or Zr, and only 0.4 to 0.6 of the four highest measured constants, those of Nb₂O₅, SrTa₂O₆, LaLuO₃ and a bismuth borate.", "electronic_dielectric_constant": 4.46, "static_dielectric_constant": 15.8, "mean_born_charges_e": {"In": 3.21, "O": -2.14, "Zn": 2.15}}, "notes_on_the_results": {"remarks": ["1 of the 6 melts showed Bragg peaks at first, and ended amorphous only when cooled again, faster."]}, "run_times": ["r²SCAN+rVV10 relaxation, perturbation theory with a field and Allen–Feldman sums in our DFT code (101 atoms): 689 s on 16 vCPUs (AMD EPYC)."]}